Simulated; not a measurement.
{"formula": "CoNb3S6", "space_group": "P6_322", "property": "vacancy", "of": {"defect": "Co vacancy", "charge": 0}, "method": {"name": "r²SCAN supercell, relaxed in a fixed cell", "program": "dft", "known_error": "In 25 pure metals the vacancy's energy was 0.3 eV from the measured one on average and up to 1.1 eV off; no alloy or metallic compound was checked, and of magnetic compounds only two oxides, whose O vacancies were 0.3 and 0.9 eV too high."}, "notes": ["It is in an antiferromagnetic supercell of 80 atoms that repeats every 11.6 Å.", "In the compound the chemical potential of Co is at most its element's, and wherever it is lower, the vacancy costs less by as much.", "The remaining notes are on the crystal's structure and ground state.", "Without a U, r²SCAN can turn an insulating sulfide or selenide with moments into a metal, as r²SCAN did GaV₄S₈ in our tests, though most such metals had no gap in HSE06 either.", "r²SCAN can give a metal moments that are too large, or that the real one lacks, and can choose the wrong order."], "caution": "The crystal's structure or ground state is in some doubt; see the notes after the results.", "values": {"formation_energy_with_its_atom_put_in_its_element_eV": 1.09, "the_same_with_no_atom_moved_eV": 1.16, "element_as": "ferromagnetic fcc Co (space group Fm-3m, lower in r²SCAN than its usual form)", "change_of_net_moment_muB": 1.9}, "structure": {"cell": {"a": 5.802, "c": 11.982}, "sites": [["Co", "2c", "1/3", "2/3", 0.25], ["Nb", "2a", 0, 0, 0], ["Nb", "4f", "1/3", "2/3", 0.5019], ["S", "12i", 0.0015, 0.3336, 0.3701]], "relaxed_in": "r²SCAN", "starting_structure": "a calculated one from the Materials Project"}, "ground_state": {"method": "r²SCAN", "program": "dft", "energy_above_hull_meV_per_atom": 0, "magnetic_order": "antiferromagnetic"}, "notes_on_the_results": {"notes": ["Relaxing moves the nearest atoms: 6 S by 0.01 Å outwards.", "A learned potential (PET-OMat) gave DFT its first guess, and found no other low minimum by pushing the atoms around this vacancy.", "The remaining notes are on the crystal's structure and ground state.", "In its magnetic order, a distortion shifts atoms by up to 0.01 Å, which is averaged out in the structure that is given."]}, "run_times": {"this_property": ["The learned potential PET-OMat, relaxations of a supercell with a vacancy (79 atoms, 1 defect position): 37 s on 16 vCPUs (AMD EPYC).", "r²SCAN relaxation in a fixed cell, 2 runs (16 k-points, spin-polarised, 4 steps): 1.7 min (80 atoms) and 1.9 min (79 atoms) on 16 vCPUs (AMD EPYC).", "r²SCAN single point, 4 runs (spin-polarised): from 36 s (40 atoms, 32 k-points) to 9.1 min (79 atoms, 5×5×5 k-mesh) on 16 vCPUs (AMD EPYC), summing to 13 min.", "Together these used 4.6 vCPU-hours.", "Its runs, timed or not, include those on the perfect crystal, but not any shared ones behind its element's energy."]}}